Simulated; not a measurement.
{"formula": "C13H7ClN2O2", "space_group": "P-1", "property": "band gap", "method": {"name": "HSE06, without phonons or spin–orbit coupling, but for the values that name the coupling", "program": "dft", "known_error": ""}, "notes": ["Coordinates of k are in the reciprocal axes of the conventional cell."], "structure": {"cell": {"a": 7.135, "b": 7.916, "c": 10.106, "alpha": 101.6, "beta": 98.23, "gamma": 107.25}, "sites": [["C", "2i", 0.1224, 0.2971, 0.475], ["C", "2i", 0.2331, 0.8665, 0.9127], ["C", "2i", 0.2381, 0.0238, 0.0067], ["C", "2i", 0.2353, 0.7101, 0.9556], ["C", "2i", 0.2425, 0.375, 0.6073], ["C", "2i", 0.2447, 0.0304, 0.1466], ["C", "2i", 0.2449, 0.7186, 0.0942], ["C", "2i", 0.2468, 0.5645, 0.4141], ["C", "2i", 0.2501, 0.8757, 0.1882], ["C", "2i", 0.2489, 0.5769, 0.1684], ["C", "2i", 0.2566, 0.84, 0.3263], ["C", "2i", 0.3671, 0.5566, 0.6437], ["C", "2i", 0.3706, 0.6545, 0.5445], ["H", "2i", 0.0231, 0.1559, 0.4457], ["H", "2i", 0.2231, 0.8637, 0.8042], ["H", "2i", 0.2338, 0.1438, 0.9722], ["H", "2i", 0.2268, 0.5852, 0.8835], ["H", "2i", 0.2404, 0.1511, 0.2173], ["H", "2i", 0.464, 0.6174, 0.7456], ["H", "2i", 0.47, 0.7944, 0.5655], ["O", "2i", 0.2664, 0.9422, 0.4357], ["O", "2i", 0.2578, 0.4265, 0.125], ["N", "2i", 0.1236, 0.392, 0.3801], ["N", "2i", 0.2481, 0.6558, 0.3076], ["Cl", "2i", 0.2384, 0.2446, 0.7264]], "relaxed_in": "r²SCAN+rVV10", "starting_structure": "a measured one from the Crystallography Open Database"}, "values": {"band_gap_eV": 3.46, "gap_type": "direct", "valence_top_at": "zone-boundary point k = (0, 0.5, −0.5)", "conduction_bottom_at": "zone-boundary point k = (0, 0.5, −0.5)", "least_direct_gap_eV": 3.46, "band_gap_with_spin_orbit_eV": 3.46}, "ground_state": {"method": "r²SCAN+rVV10", "program": "dft", "energy_above_hull_meV_per_atom": 290, "band_gap_eV": 2.67, "magnetic_order": "none"}, "notes_on_the_results": {"notes": ["Spin–orbit coupling doesn't change the gap in r²SCAN on this structure, and so is taken not to change HSE06's.", "The remaining notes are on the crystal's structure and ground state.", "Its volume ends 7% smaller than in the measured structure from which it began. The calculation leaves out thermal and zero-point expansion."]}, "run_times": {"this_property": ["HSE06 single point with band energies (50 atoms, 24 k-points, bands at 5 k-points): 26 s on 32 vCPUs (AMD EPYC).", "r²SCAN single point, 2 runs (50 atoms): 6 s (24 k-points) and 20 s (96 k-points) on 16 vCPUs (AMD EPYC).", "r²SCAN single point with band energies, 2 runs (50 atoms, 24 k-points): 16 s (bands at 53 k-points) and 29 s (bands at 92 k-points) on 16 vCPUs (AMD EPYC).", "r²SCAN+SOC single point with band energies (50 atoms, 24 k-points, with a search for the band edges over many further k-points): 22 s on 16 vCPUs (AMD EPYC).", "Together these used 39 vCPU-minutes.", "Of these, the runs added for a study of the band edges with spin–orbit coupling (methods run: r²SCAN, r²SCAN+SOC) used 25 vCPU-minutes.", "A calculation may also rest on runs that weren't added for it."]}}